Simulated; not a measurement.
{"formula": "W2O3(PO4)2", "space_group": "Pnma", "property": "relaxed structure and formation energy", "method": {"name": "r²SCAN", "program": "dft", "known_error": "On oxides and halides in our tests, it missed measured formation enthalpies by 0.07 eV per atom and volumes by 1% on average. Its competing phases and elements may have used any of our builds. Put on one zero, their energies agreed within 0.13 meV per atom in nine of ten, but about one magnetic run in fifty ended in another state."}, "notes": ["A learned potential took the relaxation's first steps, and DFT finished it. No distortion of lower symmetry was looked for, except any that an order of spins or orbitals brings, so the crystal may be unstable against one.", "The values with spin–orbit coupling rest on a further run, with no atom moved. All the others leave it out.", "The hull is built from a list of measured and predicted phases of these elements, in the same method. Most of those were relaxed by a learned potential and then loosely by DFT, which in a few left the potential's cell as it was.", "In our tests the cohesive energies of 22 transition metals missed by 0.4 eV per atom on average, and a compound carries its elements' errors in proportion.", "A label such as W1 counts that element's sites, in the structure's order.", "The formation energy is relative to bcc W, black P (measured enthalpies usually start from red P or else from white P, which lies higher) and O₂ molecules.", "The gap in r²SCAN is typically 20 to 30% too narrow, by our tests."], "caution": "Some of these results are doubtful; see the notes after them.", "values": {"formation_energy_eV_per_atom": -2.312, "energy_above_hull_meV_per_atom": 0, "cohesive_energy_eV_per_atom": 5.91, "band_gap_eV": 2.9, "gap_is_direct": false, "least_direct_gap_eV": 3.02, "density_g_per_cm3": 5.06, "volume_Å3_per_atom": 13.24, "magnetic_order": "none", "formation_energy_with_spin_orbit_eV_per_atom": -2.304, "band_gap_with_spin_orbit_eV": 2.89, "least_direct_gap_with_spin_orbit_eV": 3.0, "dimensions_of_bonding": 3, "is_polar": false, "nearest_neighbours_Å": {"P–O": 1.49, "W–O": 1.69}, "neighbours": {"W1": "6 O (1 at 1.69 and 5 at 1.90 to 2.14 Å) [WO₆ octahedron, uneven bonds, angles 82 to 98°]", "W2": "6 O at 1.69 to 2.16 Å [WO₆ octahedron, uneven bonds, angles 77 to 99°]", "P1 and P2": "4 O at 1.49 to 1.55 Å", "O1 and O7": "1 W at 1.69 Å", "O2, O4, O5, O6 and O8": "1 P at 1.49 to 1.55 Å and 1 W at 1.93 to 2.16 Å (P–O–W 140 to 176°)", "O3": "2 W at 1.89 and 1.90 Å (146° apart)", "O9": "1 P at 1.55 Å and 1 W at 1.93 Å (P–O–W 148°)"}, "shortest_distances_of_other_pairs_Å": {"W–W": 3.62}, "lowest_mixture_of_other_formulas": [{"formula": "WO(P2O7)", "space_group": "C2/m", "share_of_atoms": 0.733, "formation_energy_eV_per_atom": -2.263, "structure_is_from": "the Materials Project"}, {"formula": "WO3", "space_group": "Pbcn", "share_of_atoms": 0.267, "formation_energy_eV_per_atom": -2.313, "structure_is_from": "the Materials Project"}], "energy_above_that_mixture_meV_per_atom": -36}, "structure": {"cell": {"a": 15.841, "b": 6.256, "c": 8.019}, "sites": [["W", "4c", 0.0606, 0.25, 0.2356], ["W", "4c", 0.1975, 0.25, 0.597], ["P", "4c", 0.2449, 0.25, 0.003], ["P", "4c", 0.4153, 0.25, 0.5915], ["O", "4c", 0.1043, 0.25, 0.6985], ["O", "4c", 0.1525, 0.25, 0.0399], ["O", "4c", 0.157, 0.25, 0.376], ["O", "4c", 0.2617, 0.25, 0.8148], ["O", "4c", 0.3278, 0.25, 0.5176], ["O", "4c", 0.4813, 0.25, 0.453], ["O", "4c", 0.4881, 0.25, 0.1097], ["O", "8d", 0.0683, 0.5556, 0.206], ["O", "8d", 0.2095, 0.556, 0.5818]], "relaxed_in": "r²SCAN", "before_relaxation": {"source": "a calculated one from the Materials Project", "space_group": "Pnma", "cell": {"a": 15.77, "b": 6.262, "c": 8.005}, "sites": [["W", "4c", 0.0599, 0.25, 0.2365], ["W", "4c", 0.1974, 0.25, 0.6003], ["P", "4c", 0.2454, 0.25, 0.0063], ["P", "4c", 0.4154, 0.25, 0.5931], ["O", "4c", 0.1029, 0.25, 0.7023], ["O", "4c", 0.1526, 0.25, 0.0422], ["O", "4c", 0.1569, 0.25, 0.378], ["O", "4c", 0.2622, 0.25, 0.8182], ["O", "4c", 0.3274, 0.25, 0.5199], ["O", "4c", 0.4807, 0.25, 0.4534], ["O", "4c", 0.4864, 0.25, 0.1079], ["O", "8d", 0.0679, 0.5563, 0.207], ["O", "8d", 0.2092, 0.5567, 0.5851]]}}, "notes_on_the_results": {"notes": ["Through its 6 O, each W shares corners with 1 W (W–O–W 146°) and 4 P. Through its 4 O, each P shares corners with 4 W.", "Another structure of this formula, one from the Materials Project in space group P2_1/m, lies 5 meV per atom above the crystal, which counts as a tie, and its volume is about 3% smaller.", "Not all of this formula's structures in our list were calculated, and another may lie nearer to the crystal in energy than the one that is 5 meV per atom higher.", "The relaxed crystal is itself among the listed phases, one from the Materials Project, and the Materials Project or the COD lists a sample in its space group.", "No moments survive from a start with parallel spins.", "The band gap is indirect, from Γ to a point near k = (0, 0.33, 0). The least direct gap lies at a point near k = (0, 0.25, 0). Here k is in the reciprocal axes of the conventional cell."]}, "run_times": {"relaxation_and_ground_state": ["The learned potential PET-MAD, first guess at the structure, which DFT may not use (60 atoms): 19 s on 4 vCPUs (AMD EPYC).", "r²SCAN single point, 2 runs (60 atoms): 18 s (12 k-points, spin-polarised) and 24 s (48 k-points) on 16 vCPUs (AMD EPYC).", "r²SCAN single point (60 atoms, 8 k-points): 27 s on 4 vCPUs (AMD EPYC).", "r²SCAN relaxation (60 atoms, 12 k-points, 8 steps): 24 s on 16 vCPUs (AMD EPYC).", "r²SCAN single point with band energies, 2 runs (60 atoms, 12 k-points): 22 s (bands at 23 k-points) and 27 s (bands at 32 k-points) on 16 vCPUs (AMD EPYC).", "r²SCAN+SOC single point with band energies (60 atoms, 8 k-points, bands at 15 k-points): 66 s on 16 vCPUs (AMD EPYC).", "Together these used 51 vCPU-minutes."]}}